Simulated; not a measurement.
{"film": "amorphous InGaZnO₄ of low density (5.53 g/cm³)", "defect": "an oxygen vacancy", "method": "Plane-wave PAW DFT in VASP 6.6.1, with the potentials In_d, Ga_d_GW, Zn, O and H, at 450 eV, in a periodic amorphous cell of about 72 metal atoms, made self-consistent at the one k-point (¼, ¼, ¼). Each run begins with a rough one in PBEsol, which in a charged cell gives a BRMIX warning, as it starts from neutral atoms. Every run is a single point at a structure that r²SCAN relaxed in our DFT code, in a cell that a learned potential had quenched. A defect's structure is a minimum from a search about one site. It needn't be the lowest there, nor its charge the stable one. The cell has one defect for about 100 O, and a uniform background cancels any charge. Its O are matched to the perfect film's by the least movement, which also names any vacant site, and a distance from the defect is from the nearest of that site and its H. r²SCAN and LAK are meta-GGAs, and HSE06 is a screened hybrid. A shift is a core electron's binding energy, as XPS sees it, less its element's mean in the perfect cell. An initial-state shift has no hole, and is that of the depth of r²SCAN's 1s level, for the metals too. A shift with the hole comes from the cost in total energy of taking an electron from one atom's O 1s, In 3d, Ga 2p or Zn 2p shell and out of the cell, while the valence electrons relax, without spin, and the atoms and the other core electrons are held. That cost less the 1s level's depth is set against its mean over eight O, or two atoms of that metal, drawn at random from the perfect cell, and the difference is added to the initial-state shift. A defect's cell is aligned with the perfect one on the levels of the half of the atoms that lie furthest from the defect. The atoms described are any hydroxyl's O, the nearest metal to any H on metal and, where electrons are trapped, the nearby metal or pair of metals whose spheres gain most s electrons in r²SCAN. Beside an H, those must also match the metals that hold the electrons in our DFT code. If that leaves no O or no metal, the most changed one is added, which is that within 4 Å whose 1s level the defect moves most, up or down. In, Ga and Zn count as bonded to O within 2.65, 2.35 and 2.5 Å, and to H within 2.45, 2.2 and 2.25, and H to O within 1.3.", "film's_making": "The film is modelled by 8 cubic, periodic and stoichiometric cells of 168 atoms, with no surface and no hydrogen of their own. A learned potential cooled each from a melt, at 10 K/ps from 1,900 to 700 K, in a swollen box that it then released, which left it less dense, with wider voids. r²SCAN relaxed the cells to zero pressure, though a cube keeps a shear stress of about 1 GPa, and aged them: it put a vacancy (neutral, and +2) or a proton at each O, or a hydride beside each metal atom, relaxed, undid that and relaxed again, and kept any form that was over 0.04 eV lower with no O–O or metal–metal bond. A wider search can still find lower ones. A sputtered or ALD film isn't made so, and its structure may differ.", "known_errors": "An initial-state shift can have the wrong sign beside a defect: in our first 450 or so defects, r²SCAN's hole added 0.4 to 1.0 eV at a hydroxyl, and took 0.3 to 1.0 eV from a metal with trapped electrons, 0.2 ± 0.1 from a hydride's metal and 0.1 ± 0.2 from an O beside a vacancy. Beside a charged defect that was alone, with no free carriers, the shifts would be roughly 0.2 eV higher for each positive charge and lower for each negative one, which can be 100% of them, and that isn't added. The few drawn atoms leave the zero of the shifts with a hole unsure by about 0.04 eV, or 8% of a shift of 0.5 eV. In five defects' cells, a cutoff of 600 eV or four k-points moved r²SCAN's shifts by at most 0.01 eV, or 2% of their mean size. Between gases, such shifts were within about 5% of those of PySCF with all electrons, though each metal had only two or three gases. No larger cell was tried, and no second code has repeated a film.", "lab_check": "Against hydroxyls' measured O 1s shifts in eight crystalline hydroxides and oxyhydroxides, r²SCAN's were 14% (0.16 eV) off on average, mostly too small, which passes our bar of 25%. LAK's and HSE06's were 12% off. In amorphous InGaZnO₄, ZnGa₂O₄ and ZnAl₂O₄, seven separations of O 1s from a metal's line, less the same in that metal's own oxide, were 92% (0.23 eV) off in r²SCAN, which misses that bar, though the sources themselves scatter by 0.1 to 0.3 eV. The shifts of metal–metal bonds in GaSe and InSe had the right sign and were 33% too small, but are too few for a test. No shift at a vacancy or a hydride was checked.", "series": "XPS shifts: oxygen vacancies in amorphous InGaZnO₄ of low density (5.53 g/cm³)", "cell": {"name": "cell 2, site 116", "atoms_with_no_defect": "In24 Ga24 Zn24 O96", "side_Å": 12.94, "film's_density_g/cm³": 5.53}, "charge": "0", "metals_about_the_vacant_site_in_the_perfect_film": "In2GaZn", "atoms_within_4_Å_of_the_defect_or_described_below,_by_their_numbers_in_this_cell,_xyz_in_Å": "the vacant site: 0.00 0.00 0.00; Zn 64: -1.01 -1.11 -0.27; Ga 27: -0.03 0.23 1.60; In 19: 0.91 1.93 -0.78; O 113: 0.56 2.01 1.41; In 10: 2.15 -1.46 0.23; O 107: 1.49 -0.76 2.05; O 121: 2.63 0.60 -0.48; O 88: -1.64 -2.43 1.23; O 112: 2.08 -1.57 -1.86; O 143: 0.23 1.57 -2.85; O 80: -1.17 0.11 3.07; O 82: -1.96 -2.23 -1.46; O 159: 1.00 -3.26 0.42; O 103: -0.63 3.47 -0.82; Zn 54: -2.78 -1.19 2.30; Zn 69: -0.93 3.61 1.11", "atoms": [{"line": "O 1s of atom 82", "is": "the most changed O within 4 Å", "neighbours_(and_how_many_O_each_metal_has)": "Zn at 1.88 Å (2 O), Zn at 1.89 Å (4 O), In at 2.14 Å (5 O)", "from_the_defect_Å": 3.3, "in_the_perfect_film": "Zn at 1.82 Å (3 O), Zn at 1.90 Å (4 O), In at 2.14 Å (5 O)", "moved_from_there_Å": 0.31, "initial-state_shift_in_r²SCAN_eV": -0.21, "of_which_the_change_from_the_perfect_film_eV": -0.26, "shift_with_the_hole_eV": {"r²SCAN": -0.42, "LAK": -0.42, "HSE06": -0.45}}, {"line": "Zn 2p of atom 64", "is": "a metal with a share of the trapped electrons", "neighbours": "O at 1.88 and 2.10 Å; nearest metal Ga at 2.50 Å", "from_the_defect_Å": 1.52, "in_the_perfect_film": "O at 1.82, 1.82 and 2.06 Å; nearest metal In at 3.04 Å", "moved_from_there_Å": 0.38, "s_electrons_gained_in_r²SCAN": 0.06, "initial-state_shift_in_r²SCAN_eV": 1.26, "of_which_the_change_from_the_perfect_film_eV": 0.21, "shift_with_the_hole_eV": {"r²SCAN": 0.53, "LAK": 0.51, "HSE06": 0.51}}, {"line": "Ga 2p of atom 27", "is": "a metal with a share of the trapped electrons", "neighbours": "O at 1.86, 1.87 and 1.89 Å; nearest metal Zn at 2.50 Å", "from_the_defect_Å": 1.62, "in_the_perfect_film": "O at 1.83, 1.84, 1.84 and 1.90 Å; nearest metal In at 3.04 Å", "moved_from_there_Å": 0.38, "s_electrons_gained_in_r²SCAN": 0.05, "initial-state_shift_in_r²SCAN_eV": 0.05, "of_which_the_change_from_the_perfect_film_eV": 0.1, "shift_with_the_hole_eV": {"r²SCAN": -0.37, "LAK": -0.41, "HSE06": -0.41}}], "other_atoms_within_4_Å": {"columns": "the atom (and its neighbours), its distance from the defect in Å, its initial-state shift in r²SCAN, and the change in that from the perfect film, in eV", "rows": ["In 19 (5 O, was 6 O) 2.27 0.45 0.26", "O 113 (In2GaZn) 2.52 0.12 0.14", "In 10 (5 O, was 6 O) 2.61 -0.10 0.13", "O 107 (InGaZn) 2.65 -0.20 0.00", "O 121 (In3Ga) 2.74 0.14 0.20", "O 88 (InGaZn2) 3.17 0.04 -0.16", "O 112 (In2Ga) 3.20 -0.09 0.02", "O 143 (InGaZn2) 3.26 0.13 0.08", "O 80 (InGa2Zn) 3.29 -0.02 -0.20", "O 159 (InGa2) 3.44 0.28 -0.09", "O 103 (InGaZn) 3.62 -0.27 -0.02", "Zn 54 (5 O) 3.80 -0.57 -0.03", "Zn 69 (5 O) 3.89 -0.46 0.00"]}, "initial-state_shifts_in_r²SCAN_of_the_cell's_95_O": {"mean_change_from_the_perfect_film_of_the_10_within_4_Å_eV": -0.03, "greatest_eV": {"here": 0.71, "at_the_same_sites_in_the_perfect_film": 0.8}, "number_over_+0.8_eV": {"here": 0, "at_the_same_sites_in_the_perfect_film": 1}}, "mean_seconds_for_one_hole_on_16_vCPUs,_with_the_last_two_starting_from_r²SCAN's_orbitals": {"the start in PBEsol": 263, "r²SCAN": 460, "LAK": 479, "HSE06": 2639}, "run_times": ["r²SCAN ground state, with core levels and field gradients, in VASP, 2 runs (167 to 168 atoms): 759 to 1,280 s each on 16 vCPUs (Intel Xeon).", "single points with a core hole in r²SCAN, then LAK, then HSE06, in VASP, 3 runs (167 atoms): 3,725 to 3,907 s each on 16 vCPUs (AMD EPYC).", "LAK ground state, with core levels and field gradients, in VASP (167 atoms): 515 s on 16 vCPUs (Intel Xeon).", "HSE06 ground state, with core levels and field gradients, in VASP (167 atoms): 3,123 s on 16 vCPUs (AMD EPYC)."]}